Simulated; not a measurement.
{"formula": "Cs2LiTlBr6", "space_group": "Fm-3m", "property": "refractive index and optical absorption", "method": {"name": "r²SCAN+rVV10 by independent particles, moved to HSE06's gap, without excitons, local fields, phonons or spin–orbit coupling", "program": "dft", "known_error": "In our tests on 54 crystals with direct gaps over 1.2 eV, it missed the refractive index measured below the gap by 3% on average, while Abbe numbers were about a quarter too high, and absorption near the edge was often only half the measured."}, "notes": ["If p, d or f levels of Tl form a band edge, spin–orbit coupling mixes them, which can brighten a weak or forbidden transition, though not one that parity forbids.", "The onsets share the error of HSE06's gap. In our tests on 150 semiconductors to which it gave 1 to 4 eV, HSE06 missed the measured gap by 0.3 eV on average, and was up to about 1 eV too narrow in ionic ones."], "caution": "Some of these results are doubtful; see the notes after them.", "structure": {"cell": {"a": 10.913}, "sites": [["Cs", "8c", 0.25, 0.25, 0.25], ["Li", "4a", 0, 0, 0], ["Tl", "4b", 0.5, 0.5, 0.5], ["Br", "24e", 0.2483, 0, 0]], "relaxed_in": "r²SCAN+rVV10", "starting_structure": "a calculated one from the Materials Project"}, "values": {"refractive_index_at_long_wavelengths": 2.0, "electronic_permittivity": 3.99, "refractive_index_at_589_nm": 2.26, "abbe_number": null, "onset_of_direct_absorption_at_1_per_μm_eV": 1.97, "onset_above_band_gap_eV": 0.36, "onset_of_direct_absorption_at_10_per_μm_eV": 2.73, "direct_absorption_at_589_nm_per_μm": 3.9, "efficiency_of_an_ideal_solar_cell_0.5_μm_thick_by_direct_absorption_percent": 18.4}, "ground_state": {"method": "r²SCAN+rVV10", "program": "dft", "energy_above_hull_meV_per_atom": 5, "magnetic_order": "none"}, "notes_on_the_results": {"notes": ["Every transition is moved up by 0.63 eV, which makes the least direct gap 1.61 eV, as in HSE06. That is also its band gap.", "The transition across r²SCAN+rVV10's least direct gap, at Γ, is forbidden or nearly so: its Kane energy 2|p|²/m is under 0.01 eV. The first transition at that point whose mean Kane energy is 1 eV or more lies 0.35 eV higher.", "Direct absorption that is under 1 per μm, but can still matter in a thick piece, begins at the least direct gap of 1.61 eV.", "Up to 9 eV, the mean ε₂, smoothed by 0.1 eV, has peaks of 2.0 at 2.9 eV, 0.57 at 4.1 eV and 3.3 at 4.8 eV.", "Light of 589 nm lies above the direct gap, so the index there is the real part of a complex one, which we haven't tested and which can change fast with the wavelength. The index doesn't rise from 656 nm to 486, where it is 2.20 and 2.18, so it has no Abbe number.", "Sunlight (AM1.5G) offers 25.1 mA/cm² above the band gap of 1.61 eV, of which a film 500 nm thick on a mirror, with no reflection at its front, absorbs 15.4. With only the radiative loss of a perfect absorber with that gap, a film's efficiency would be 18.4%.", "Spin–orbit coupling, which is left out, narrows the least direct gap by 0.11 eV, and may move the onsets by as much.", "The remaining notes are on the crystal's structure and ground state.", "At its size, the gap in r²SCAN+rVV10 is typically 20 to 40% too narrow, by our tests, and can be under half the real one."]}, "run_times": {"this_property": ["HSE06 single point (10 atoms, 4×4×4 k-mesh): 7 s on 16 vCPUs (AMD EPYC).", "r²SCAN+rVV10 single point with independent-particle optics (10 atoms, 5×5×5 k-mesh, 95 bands, k·p interpolation between the k-points): 40 s on 4 vCPUs (Intel Xeon).", "r²SCAN+rVV10 single point with independent-particle optics (10 atoms, 5×5×5 k-mesh, 1 k-point for the optics, 17 empty bands): 21 s on 4 vCPUs (Intel Xeon).", "Together these used 5.9 vCPU-minutes."]}}